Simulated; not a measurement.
{"fragment": "CH2C(CH)O", "formula": "C3H3O", "face": "Ru(10-11)", "about": "Part of a network of reactions for the thermal atomic layer deposition of Ru on itself. The slab was cut from the crystal at rev-vdW-DF2's lattice (a = 2.711, c = 4.276 Å), and is 6.5 Å thick, with its lowest 50% of atoms held. In rev-vdW-DF2 its surface energy is 10% above that of the lowest face that was tried, (0001). In rev-vdW-DF2's tests of this slab with Cl, CO and an adatom, a finer k-mesh than the energies' moved an energy of adsorption by up to 0.02 eV (1.0%), a wider cell (where the site was the same) by 0.008 eV (0.4%), and more held layers by 0.09 eV (4.8%), where the percentages are of those energies' mean size.", "method": "Plane-wave PAW DFT. rev-vdW-DF2 made the structures and vibrations, from starts that learned potentials proposed, and r²SCAN+rVV10, optB88-vdW and RPBE are single points on those structures. optB88-vdW is close kin to rev-vdW-DF2, so their agreement shows little, and RPBE has no dispersion, so it binds large fragments too weakly. A star marks what is adsorbed. Each fragment is alone in its cell on a clean face, where a film that grows is crowded and rough. Energies are electronic, with no zero-point energy unless they say so. The slab is Ru56, with its lowest 28 atoms held, in a cell of 0.93 nm² by 22.5 Å, with a dipole correction. Its k-mesh is 2×2 shifted for structures and 3×3 for energies, which are extrapolated from a Gaussian smearing of 0.2 eV. Each energy had a search for lower electronic states. rev-vdW-DF2's also tested for a magnet, and the other methods have spin only where it found one. Free molecules and solids were relaxed in rev-vdW-DF2 too, in cells and meshes of their own, and each method has one cutoff for them and the slab. Atoms count as bonded within 1.22 times the sum of their covalent radii plus 0.1 Å, and hollows of different stacking aren't told apart. Wavenumbers are with the slab held still, so by the reduced mass the stretch of a bond to one of its atoms is too low, by up to about half where that atom is much the lighter.", "search": "The learned potential PET-MAD relaxed 112 starts, which were made by docking it at random sites. It then tried 64 changes to the lowest. Another learned potential relaxed 144 more starts. DFT relaxed 5 of the proposed structures.", "known_errors": ["Against 9 binding energies of H, O and small molecules on Ru, Rh and Ir, derived from measurements, the mean absolute error was 0.33 eV (29% of the mean size) in rev-vdW-DF2, 0.49 (43%) in r²SCAN+rVV10, 0.33 (29%) in optB88-vdW and 0.29 (25%) in RPBE. In rev-vdW-DF2, all of them were too strong. RPBE's error is mostly that of NH₃ and two alkanes, which it binds too weakly or not at all. In rev-vdW-DF2, 7 differences between them of over 0.2 eV (0.61 on average) were 25% off, and 100% had the right sign. So rev-vdW-DF2 missed our pass mark (0.2 eV and 25%, with differences under 50% off and 85% right in sign). Trends between faces are barely tested. No measured case had a halogen, a precursor or a large ligand, or was on Mo or a compound.", "A random 75 early fragments were searched again, about three times as hard and from another seed. In rev-vdW-DF2 that found a state over 0.1 eV lower (3% of a mean formation energy) in 6 of them, by at most 0.8 eV. The larger ones among them had had about 50 to 65 starts on PET-MAD, where later ones have 112."], "first_starts_that_became_something_else_on_PET-MAD": {"cyclo[C(O)CH2CH]*": 4, "CHC(CH)O* + H*": 2, "CH2CHCO*": 1, "CH2CCHO*": 1, "others": 1}, "formation_energy_eV": {"reaction": "3 CH4(g) + H2O(g) → CH2C(CH)O* + 5.5 H2(g)", "rev-vdW-DF2": 2.32, "r²SCAN+rVV10": 2.55, "optB88-vdW": 2.34, "RPBE": 3.88, "range": "1.56 eV, 56% of their mean size (0.23 eV without RPBE)", "signs": "agree"}, "in_rev-vdW-DF2": {"bonded": "C to 2 Ru; C to 1 Ru (×2); O to 2 Ru", "bonds_to_the_slab_Å": {"C1–Ru(s)": [2.1, 2.12], "C3–Ru(s)": [2.34], "C4–Ru(s)": [2.19], "O7–Ru(s)": [2.06, 2.22]}, "own_bonds_Å": {"C1–H2": 1.1, "C1–C3": 1.46, "C3–C4": 1.45, "C4–H5": 1.09, "C4–H6": 1.1, "C3–O7": 1.37}, "bader_charge_e": -0.92, "bader_charges_e": {"C1": -0.35, "H2": 0.04, "C3": 0.47, "C4": -0.16, "H5": 0.04, "H6": 0.05, "O7": -1.01}, "work_function_eV": {"clean": 5.2, "with_it": 4.88}, "d_band_centre_of_the_bonded_atoms_when_clean_eV": -1.38, "largest_move_of_a_slab_atom_Å": 0.17, "wavenumbers_cm-1": "150 189 237 335 365 443 513 556 594 657 684 816 901 955 1026 1182 1222 1393 2925 2967 3068", "poses_and_their_eV_above_it_on_the_structures_mesh": [["C to 2 Ru (×2); C to 1 Ru; O to 2 Ru", 0.0], ["C to 2 Ru; C to 1 Ru (×2); O to 2 Ru", 0.0], ["C to 2 Ru; C to 1 Ru (×2); O to 2 Ru", 0.08], ["C to 2 Ru (×2); C to 1 Ru; O to 2 Ru", 0.15], ["C to 3 Ru; C to 1 Ru (×2); O to 2 Ru", 0.26]], "structure_Å": "C1 0.00 0.00 1.52; H2 0.36 -0.75 2.25; C3 -1.39 0.42 1.70; C4 -2.48 -0.44 2.11; H5 -2.19 -1.41 2.52; H6 -3.27 0.07 2.69; O7 -1.73 1.72 1.47; Ru(s) -0.79 -0.61 -0.32; Ru(s) 1.40 0.75 0.11; Ru(s) -3.45 -0.65 0.16; Ru(s) -0.80 2.14 -0.32; Ru(s) -3.44 2.12 0.10"}, "run_times": ["a search for a fragment's poses with the learned potential PET-MAD (63 atoms): 530 s on 16 vCPUs (Intel Xeon).", "relaxations with a learned potential, and not DFT (63 atoms): 15 s on one shared H100.", "rev-vdW-DF2 relaxation of a slab, 6 runs (56 to 63 atoms): 27 to 150 s each on 16 vCPUs (AMD EPYC, Intel Xeon).", "rev-vdW-DF2 single point on a slab, with a search for lower electronic states, 4 runs (56 to 63 atoms): 19 to 268 s each on 16 vCPUs (AMD EPYC).", "r²SCAN+rVV10 single point on a slab, with a search for lower electronic states, 2 runs (56 to 63 atoms): 134 to 257 s each on 16 vCPUs (AMD EPYC, Intel Xeon).", "optB88-vdW single point on a slab, with a search for lower electronic states, 2 runs (56 to 63 atoms): 45 to 51 s each on 16 vCPUs (AMD EPYC).", "RPBE single point on a slab, with a search for lower electronic states, 2 runs (56 to 63 atoms): 35 to 65 s each on 16 vCPUs (AMD EPYC, Intel Xeon).", "rev-vdW-DF2 force constants of an adsorbate by finite differences in the DFT code, 2 runs (63 atoms): 229 to 843 s each on 16 vCPUs (AMD EPYC, Intel Xeon)."]}